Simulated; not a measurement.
{"step": "AlH(CH3)2* → AlH(CH3)* + CH3*", "covered_by": "Me-amd*, 4 in the cell, or 2.5 a nm²", "abbreviations": {"Me-amd": "N,N'-dimethylacetamidinate, C4H9N2"}, "face": "RuAl(100)", "about": "Part of a network of reactions for the thermal atomic layer deposition of RuAl on itself. The slab was cut from the crystal at rev-vdW-DF2's lattice (a = 2.993 Å), and is 8.8 Å thick, with its lowest 57% of atoms held and Al outermost. In rev-vdW-DF2 it had the lowest surface energy of 8 endings of 5 low-index faces that aren't polar, each in its smallest cell, at chemical potentials midway between those of the film's equilibria with its two neighbouring solids. In rev-vdW-DF2's tests of this slab with Cl, CO and an adatom, a finer k-mesh than the energies' moved an energy of adsorption by up to 0.02 eV (0.9%), a wider cell (where the site was the same) by 0.02 eV (0.9%), and more held layers by 0.02 eV (1.2%), where the percentages are of those energies' mean size.", "method": "Plane-wave PAW DFT in our DFT code. rev-vdW-DF2 made the structures and vibrations, from starts that learned potentials proposed, and r²SCAN+rVV10, optB88-vdW and RPBE are single points on those structures. optB88-vdW is close kin to rev-vdW-DF2, so their agreement shows little. RPBE has no dispersion, so it binds large fragments too weakly, to the slab and to each other. A star marks what is adsorbed. Energies are electronic, with no zero-point energy unless they say so. PET-MAD ran with D3 dispersion. The slab is Al72Ru54, with its lowest 72 atoms held, in a cell of 1.61 nm² by 27.5 Å, with a dipole correction. Its k-mesh is 2×2 shifted for structures and 3×3 for energies, which are extrapolated from a Gaussian smearing of 0.2 eV. Each energy had a search for lower electronic states. rev-vdW-DF2's also tested for a magnet, and the other methods have spin only where it found one. In a bond or a structure the slab's atoms are marked (s) and the layer's (l), and z is from the slab's highest atom under the layer alone. Atoms count as bonded within 1.22 times the sum of their covalent radii plus 0.1 Å, and hollows of different stacking aren't told apart. Wavenumbers are with the slab held still, so by the reduced mass the stretch of a bond to one of its atoms is too low, by up to about half where that atom is much the lighter. The layer is held still too, so the stretch of a heavy atom's bond to one of its light atoms can be several times too low. The layer's copies are spectators, and whatever the equation names is added to them. Every structure has that same count, which stay whole on the slab but are arranged anew, and its energy is taken against the layer alone, as its own search arranged it, which needn't be the lowest way. What is added can squeeze the spectators into the rest of a small cell, which can cost more than on a wide face at this coverage. Only a metal atom that is added, bare or in a complex, may bond to spectators, and not if one of its ligands is their like. Any other bond to one counts as another species, and so as another step. Whether such a layer would form, or last at a process's temperature, isn't tested here. Each reactant and product is at its lowest found, in a cell of its own with the whole layer. But AlH(CH3)2* was sought by landing the free molecule, so a lower form may lie behind a barrier. A path may pass through such a form, and the values still count from the given one.", "the_layer_alone_in_rev-vdW-DF2": {"copies_by_their_bonds": {"N to 1 Al (×2)": 4}}, "search": "The learned potential PET-MAD began 18 scans and 40 guesses with the bonds half made, tried tops in 64 further arrangements of the spectators, and refined the lowest. DFT tried 3 of its lowest paths, and a lower one may exist. Moves between sites, of the spectators too, are taken to be faster than the step.", "known_errors": ["Against 15 barriers of small molecules on Ru, Rh, Ir and NiAl, derived from measurements (three are those of functionals that match molecular beams, one of them RPBE), the mean absolute error was 0.41 eV (46% of the mean size) in rev-vdW-DF2, 0.50 (55%) in r²SCAN+rVV10, 0.35 (39%) in optB88-vdW and 0.16 (18%) in RPBE. On average rev-vdW-DF2 put the 7 from the gas 0.56 eV (77%) too low, the 5 splittings on the surface 0.29 eV (31%) too low and the 3 recombinations 0.28 eV (22%) too high. In rev-vdW-DF2, 29 differences between them of over 0.2 eV (0.87 on average) were 58% off, and 86% had the right sign. So rev-vdW-DF2 missed our pass mark (0.2 eV and 25%, with differences under 50% off and 85% right in sign). RPBE met it. Trends between faces are barely tested. No measured case had a halogen, a precursor or a large ligand, or was on Mo or a silicide.", "In all 26 whole reactions that were checked against tabulated enthalpies (of metal halides, carbonyls and RuO₄), all four methods put the way from the gaseous precursor to the film too far uphill, by a mean 1.6 to 1.9 eV a molecule (47% to 57% of the mean size). Their spread doesn't show this error, and how it's shared among the steps is unknown.", "That check is of clean faces. Among spectators only two values were checked, water's binding among O on Ru and CO's barrier to burning among O on Rh (with 0.44 of a layer, against the measured 0.5), and the mean absolute error was 0.18 eV (20% of the mean size) in rev-vdW-DF2, 0.33 (37%) in r²SCAN+rVV10, 0.18 (21%) in optB88-vdW and 0.27 (30%) in RPBE. These are too few for a pass.", "A lower arrangement may exist. A fragment that is no step's reactant has seldom had such a start.", "Of 161 random states and tops on covered faces, a search twice as long from another seed found one lower by over 0.1 eV for 29 (18%), by 1.12 eV at most, and only a higher one for 25. It found one for 1 of the 2 that had none.", "In 14 random cases with no spin in the narrower cells, VASP's r²SCAN+rVV10 gave the saddles' heights over their two ends within 0.008 eV of this program's on average (1.0% of their mean size), and 0.04 eV at worst."], "outcome": "The top is a saddle that was converged on DFT's forces, with a negative curvature along its mode. DFT relaxations from its two sides gave the structures before and after it. Those could stop at 0.05 eV/Å, so either may be a shelf and no true minimum.", "top_above_the_reactants_eV": {"covered": {"r²SCAN+rVV10": 1.18, "optB88-vdW": 0.94, "RPBE": 0.91}, "clean": {"rev-vdW-DF2": 0.67, "r²SCAN+rVV10": 0.81, "optB88-vdW": 0.65, "RPBE": 0.69}}, "top_above_the_free_molecule_eV": {"covered": {"r²SCAN+rVV10": -0.84, "optB88-vdW": -0.84, "RPBE": 0.73, "signs": "differ, but only by RPBE's"}, "clean": {"rev-vdW-DF2": -1.32, "r²SCAN+rVV10": -1.43, "optB88-vdW": -1.32, "RPBE": -0.59}}, "top_above_the_products_eV": {"covered": {"r²SCAN+rVV10": 0.99, "optB88-vdW": 0.86, "RPBE": 0.84}, "clean": {"rev-vdW-DF2": 0.17, "r²SCAN+rVV10": 0.09, "optB88-vdW": 0.21, "RPBE": 0.34}}, "reaction_energy_eV": {"covered": {"rev-vdW-DF2": 0.08, "r²SCAN+rVV10": 0.19, "optB88-vdW": 0.08, "RPBE": 0.07, "range": "0.12 eV, 114% of their mean size (0.11 eV without RPBE)", "signs": "agree"}, "clean": {"rev-vdW-DF2": 0.5, "r²SCAN+rVV10": 0.72, "optB88-vdW": 0.45, "RPBE": 0.34}}, "rise_of_the_top_from_the_clean_face_eV": {"r²SCAN+rVV10": 0.59, "optB88-vdW": 0.48, "RPBE": 1.32, "signs": "agree"}, "entrance": "PET-MAD pressed the molecule through the layer onto the slab and lifted it off in several ways, and DFT relaxed only the highest point of the lowest one or two, with the height of its centre held and springs that keep its bonds from stretching far, which can raise it. A point whose layer then moved by over 0.8 Å is passed over, so the easiest way in may be lower. It lay 6.3 Å from the slab, and at -0.12 eV against the free molecule in rev-vdW-DF2. So no clear barrier over the gas was seen, but the potential may hide one further in. The layer moved by up to 0.3 Å in that relaxation, so a point further in may lie higher.", "rates": {"about": "By transition-state theory, at kT/h over the highest in free energy of the top and the two sides, with no tunnelling, diffusion or count of equivalent paths. Where two fragments meet, a constant is per site, and is to be multiplied by both coverages. The adsorbate's atoms vibrate harmonically on a rigid slab, with imaginary modes and those under 50 cm⁻¹ raised to that, which understates the entropy of what is loosely bound. They leave out the layer's own vibrations and the entropy of its arrangements.", "°C": [200, 300, 400], "forward": {"rev-vdW-DF2_zero_point_change_to_the_top_eV": -0.06, "rev-vdW-DF2_prefactor_over_the_top_at_300_°C_per_s": "1.2e+13", "log10_rate_constant_per_s": {"rev-vdW-DF2": [3.4, 5.1, 6.4], "r²SCAN+rVV10": [1.1, 3.3, 4.8], "optB88-vdW": [3.6, 5.3, 6.5], "RPBE": [4.0, 5.6, 6.8], "range": [2.9, 2.3, 2.0], "range_without_RPBE": [2.5, 2.0, 1.7]}}, "backward": {"rev-vdW-DF2_zero_point_change_to_the_top_eV": -0.06, "rev-vdW-DF2_prefactor_over_the_top_at_300_°C_per_s": "1.6e+13", "log10_rate_constant_per_s": {"rev-vdW-DF2": [4.4, 6.0, 7.1], "r²SCAN+rVV10": [3.3, 5.1, 6.3], "optB88-vdW": [4.6, 6.2, 7.3], "RPBE": [4.8, 6.3, 7.4], "range": [1.5, 1.2, 1.1], "range_without_RPBE": [1.3, 1.1, 1.0]}}, "from_the_gas": {"about": "Of an ideal gas that is trapped at every collision, and then either leaves or takes this step, on 15 sites a nm². It assumes a free way to where the path begins, which may be a ready hole in the layer, so the real chance may be orders of magnitude lower.", "collisions_per_site_and_s_at_10_Pa": [11000.0, 9600.0, 8900.0], "log10_chance_per_collision_if_the_way_in_is_free": {"rev-vdW-DF2": [0.0, -0.2, -0.7], "r²SCAN+rVV10": [0.0, 0.0, -0.3], "optB88-vdW": [0.0, 0.0, -0.3], "RPBE": [-14.3, -12.8, -11.7], "range": [14.3, 12.8, 11.4], "range_without_RPBE": [0.0, 0.2, 0.4]}}}, "in_rev-vdW-DF2": {"apart": {"AlH(CH3)2*": "Al to 4 Al and 1 Ru; C to 1 Al; H to 1 Al", "AlH(CH3)*": "Al to 4 Al and 1 Ru; H to 1 Al; Al to a spectator's N", "CH3*": "C to 1 Al"}, "along_the_path": {"before": {"eV_against_the_top_on_the_structures_mesh": -0.96, "parting_Al1–C6_Å": 2.11, "bonded": "Al to 4 Al and 1 Ru; C to 1 Al; H to 1 Al"}, "top": {"eV_against_the_top_on_the_structures_mesh": 0.0, "parting_Al1–C6_Å": 3.59, "bonded": "Al to 4 Al and 1 Ru; C to 2 Al; H to 1 Al"}, "after": {"eV_against_the_top_on_the_structures_mesh": -0.38, "parting_Al1–C6_Å": 4.22, "bonded": "Al to 4 Al and 1 Ru; C to 1 Al; H to 1 Al"}}, "at_the_top": {"bonds_to_the_slab_Å": {"Al1–Ru(s)": [2.45], "Al1–Al(s)": [2.56, 2.78, 2.84, 3.0], "C6–Al(s)": [2.27, 2.37], "H10–Al(s)": [1.78]}, "own_bonds_Å": {"Al1–C2": 1.99, "Al1–H10": 1.77}, "bader_charge_e": -0.59, "bader_charges_e": {"Al1": 1.81, "C2": -0.69, "C6": -0.75}, "work_function_eV": {"the_layer_alone": 2.05, "with_it": 2.29}, "wavenumbers_cm-1": "212i 94 111 148 159 199 228 246 302 307 349 573 600 612 630 641 1115 1155 1199 1287 1376 1386 1395 1396 2885 2913 2932 2985 2988 2990", "to_the_nearest_spectators_Å": ["H9–H(l) 2.16", "H9–H(l) 2.26", "Al1–H(l) 3.06"], "structure_Å": "Al1 0.00 0.00 1.44; C2 -0.03 -0.70 3.30; H3 0.80 -0.28 3.89; H4 0.05 -1.80 3.33; H5 -0.97 -0.42 3.81; C6 -3.23 -1.51 1.83; H7 -2.47 -2.22 2.20; H8 -3.06 -0.54 2.34; H9 -4.21 -1.82 2.25; H10 0.10 1.75 1.71; Ru(s) -0.07 -0.25 -0.99; Al(s) 0.03 2.09 -0.04; Al(s) -2.39 -0.35 -0.05; Al(s) -0.02 -2.52 -0.19; Al(s) 2.24 -0.23 -0.18; Al(s) -4.17 -2.26 -0.09; H(l) -4.99 -0.15 3.37; H(l) -4.58 -4.04 2.08; H(l) 2.86 0.80 2.17"}}, "notes": ["Some of the clean face's values are from a cell of another width."], "run_times": ["a search for a fragment's layers with the learned potential PET-MAD (246 atoms): 6,100 s on 16 vCPUs (AMD EPYC).", "anneals by molecular dynamics, and relaxations with a learned potential, and not DFT (186 atoms): 142 s on one shared H100.", "relaxations with a learned potential, and not DFT (186 atoms): 2 s on one shared H100.", "rev-vdW-DF2 relaxation of a slab in our DFT code, 4 runs (186 atoms): 394 to 580 s each on 16 vCPUs (AMD EPYC).", "rev-vdW-DF2 single point on a slab in our DFT code, with a search for lower electronic states, 4 runs (186 to 196 atoms): 67 to 484 s each on 16 vCPUs (AMD EPYC).", "a search for a fragment's poses with the learned potential PET-MAD (136 atoms): 1,390 s on 16 vCPUs (Intel Xeon).", "a search for a step's saddles with the learned potential PET-MAD, 2 runs (136 to 196 atoms): 2,145 to 5,096 s each on 16 vCPUs (AMD EPYC).", "a search for a fragment's poses among spectators with the learned potential PET-MAD (196 atoms): 2,741 s on 16 vCPUs (Intel Xeon).", "rev-vdW-DF2 search for a saddle and its ends in our DFT code, with the learned potential PET-MAD choosing the steps (196 atoms): 2,809 s on 16 vCPUs (Intel Xeon).", "r²SCAN+rVV10 single point on a slab in our DFT code, with a search for lower electronic states, 2 runs (186 to 196 atoms): 220 to 480 s each on 16 vCPUs (AMD EPYC, Intel Xeon).", "optB88-vdW single point on a slab in our DFT code, with a search for lower electronic states, 2 runs (186 to 196 atoms): 283 to 398 s each on 16 vCPUs (Intel Xeon).", "RPBE single point on a slab in our DFT code, with a search for lower electronic states, 2 runs (186 to 196 atoms): 143 to 274 s each on 16 vCPUs (Intel Xeon).", "rev-vdW-DF2 force constants of an adsorbate by finite differences in our DFT code, 2 runs (196 atoms): 803 to 891 s each on 16 vCPUs (AMD EPYC)."]}